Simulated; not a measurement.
{"formula": "BaNbV2O8", "space_group": "C2/m", "property": "band gap", "method": {"name": "HSE06, without phonons or spin–orbit coupling", "program": "dft", "known_error": "In our tests HSE06 and r²SCAN disagreed on which magnets are half-metals, as on Co₂MnSi and Co₂FeSi, and we have no test of one spin's gap against measurement."}, "notes": ["HSE06 exaggerates a metal's splitting of the spins, and can make a half-metal of one that really has no such gap, or no moments.", "The calculation keeps the crystal's symmetry, so it could miss a gap that needs orbitals or charges to order, or atoms to pair.", "Spin–orbit coupling, which is left out, can open a gap in a partly filled 4d or 5d shell.", "An atomic sphere holds only a third to three quarters of a 4d or 5d ion's spin.", "The remaining notes are on the crystal's structure and ground state.", "r²SCAN+U can choose the wrong magnetic order, or give one to a crystal that really has none."], "caution": "The crystal's structure or ground state is in some doubt; see the notes after the results.", "structure": {"cell": {"a": 8.915, "b": 5.704, "c": 7.628, "beta": 92.72}, "sites": [["Ba", "2a", 0, 0, 0], ["Nb", "2c", 0, 0, 0.5], ["V", "4i", 0.3655, 0, 0.7203], ["O", "4i", 0.2157, 0, 0.5702], ["O", "4i", 0.3112, 0, 0.9251], ["O", "8j", 0.0311, 0.2403, 0.3142]], "relaxed_in": "r²SCAN+U (U = 1 eV on V)", "starting_structure": "a calculated one from the Open Quantum Materials Database"}, "values": {"band_gap_eV": 0.0, "gap_of_one_spin_eV": 4.51, "sizes_of_the_largest_moments_within_atomic_spheres_μB": {"V": 0.26, "Nb": 0.22}}, "ground_state": {"method": "r²SCAN+U", "program": "dft", "energy_above_hull_meV_per_atom": 65, "band_gap_eV": 0.0, "magnetic_order": "ferromagnetic", "kind_of_order_is_decided_in_this_method": false}, "notes_on_the_results": {"notes": ["It is a half-metal in HSE06: the minority spin has a gap of 4.51 eV, with the Fermi level about 4.1 eV above the gap's lower edge.", "In r²SCAN+U it is a half-metal too.", "The remaining notes are on the crystal's structure and ground state.", "The magnetic order is undecided, since the lowest states are too close to rank with confidence.", "The ground state's Fermi level lies about 0.8 eV above a gap of about 2.5 eV, with 1 electron between them for every 12 atoms.", "The crystal comes out as a metal with its U, which suits insulators: a U favours moments, and an order of charges or orbitals that would open a gap can be missed."]}, "run_times": {"this_property": ["HSE06 single point with band energies, 2 runs (12 atoms, 75 k-points, bands at 13 k-points, spin-polarised): 53 to 54 s each on 16 vCPUs (AMD EPYC).", "PBEsol+U single point, 2 runs (12 atoms, 18 k-points, spin-polarised): 7 to 8 s each on 4 vCPUs (AMD EPYC).", "PBEsol+U search for the lowest filling of the orbitals (12 atoms, 18 k-points, spin-polarised, light settings): 59 s on 4 vCPUs (AMD EPYC).", "Together these used 33 vCPU-minutes."]}}